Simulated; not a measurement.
{"formula": "C34H30N4O2", "space_group": "P-1", "property": "orbital make-up of the electronic states", "method": {"name": "r²SCAN+rVV10, with Löwdin's projections of the states", "program": "our DFT code", "known_error": "In our tests on 61 crystals, our DFT code and VASP agreed within 0.05 eV on a centre and 1 point on a share nine times in ten, but another choice of orbitals often changes a share by 10 to 60% of itself, and typically moves a centre by 0.1 eV, or by 0.3 for an early metal's d and 0.7 for a metal's p."}, "notes": ["Our DFT code projects the states on free atoms' orbitals, made orthogonal by Löwdin's method, and our own script averages over energy, so counts and shares are approximate.", "A shell's centre is the mean energy of the middle 80% of its filled states, over all its element's atoms, and its marks are the means around their 10% and 90% points. Its count includes its share of the bonds, so a formally empty shell has one too.", "What a shell has below the lowest energy that is counted, as in the 2s bands of N, O and F, is left out, so its count can be short.", "Energies are from the valence-band top, and states are counted down to −12 eV. A shell may have gaps between its marks, so its centre is a mean and needn't be a level. Weight in a distant band can pull a mark far out, and the centre too.", "The shares of the highest filled and the lowest empty state are means over any states that are degenerate with them. Those within 0.3 eV can differ, since a flatter band nearby can outweigh that state.", "The rest of the states lies in shells that aren't named, such as most elements' outer s, or in no orbital, as between the atoms.", "The remaining notes are on the crystal's structure and ground state.", "In a crystal of molecules, the gap in r²SCAN+rVV10 was typically 35 to 45% narrower than by G₀W₀ in our tests."], "structure": {"cell": {"a": 8.831, "b": 9.148, "c": 9.696, "alpha": 73.89, "beta": 69.82, "gamma": 62.11}, "sites": [["C", "2i", 0.0091, 0.0332, 0.1778], ["C", "2i", 0.0692, 0.4898, 0.7869], ["C", "2i", 0.0847, 0.9402, 0.2962], ["C", "2i", 0.077, 0.4083, 0.6815], ["C", "2i", 0.0946, 0.1238, 0.0684], ["C", "2i", 0.1514, 0.7804, 0.4949], ["C", "2i", 0.2236, 0.483, 0.8018], ["C", "2i", 0.2416, 0.9408, 0.3023], ["C", "2i", 0.2512, 0.1228, 0.0759], ["C", "2i", 0.2405, 0.3134, 0.5933], ["C", "2i", 0.3275, 0.0313, 0.1934], ["C", "2i", 0.3449, 0.5968, 0.0927], ["C", "2i", 0.3857, 0.3936, 0.7101], ["C", "2i", 0.3968, 0.307, 0.6071], ["C", "2i", 0.413, 0.4233, 0.1259], ["C", "2i", 0.4286, 0.7982, 0.4877], ["C", "2i", 0.4314, 0.6734, 0.9675], ["H", "2i", 0.0426, 0.583, 0.3344], ["H", "2i", 0.0583, 0.4386, 0.1444], ["H", "2i", 0.0393, 0.1984, 0.9749], ["H", "2i", 0.1117, 0.9659, 0.8283], ["H", "2i", 0.1503, 0.6971, 0.5986], ["H", "2i", 0.1427, 0.2071, 0.522], ["H", "2i", 0.2189, 0.5474, 0.8826], ["H", "2i", 0.2242, 0.6736, 0.1645], ["H", "2i", 0.3128, 0.196, -0.0119], ["H", "2i", 0.3455, 0.3638, 0.2238], ["H", "2i", 0.3773, 0.8088, 0.9447], ["H", "2i", 0.4042, 0.7347, 0.6015], ["H", "2i", 0.4484, 0.0301, 0.1994], ["H", "2i", 0.4296, 0.9152, 0.4942], ["H", "2i", 0.5059, 0.3883, 0.7216], ["O", "2i", 0.2544, 0.2266, 0.4944], ["N", "2i", 0.0317, 0.8382, 0.4192], ["N", "2i", 0.2796, 0.8378, 0.4313]], "relaxed_in": "r²SCAN+rVV10", "starting_structure": "a measured one from the Crystallography Open Database"}, "values": {"filled_shells": {"C 2p": {"electrons_per_atom": 2.8, "centre_eV": -4.85, "lower_mark_eV": -9.4, "upper_mark_eV": -0.9}, "H 1s": {"electrons_per_atom": 0.7, "centre_eV": -5.95, "lower_mark_eV": -9.8, "upper_mark_eV": -3.2}, "O 2p": {"electrons_per_atom": 4.7, "centre_eV": -4.52, "lower_mark_eV": -9.0, "upper_mark_eV": -0.9}, "N 2p": {"electrons_per_atom": 3.4, "centre_eV": -4.93, "lower_mark_eV": -9.9, "upper_mark_eV": -1.2}}, "shares_within_0.3_eV_of_the_valence_band_top_percent": {"C 2p": 73, "O 2p": 23, "H 1s": 2, "N 2p": 1, "the rest": 1}, "shares_within_0.3_eV_of_the_conduction_band_bottom_percent": {"C 2p": 85, "N 2p": 7, "H 1s": 1, "the rest": 6}, "shares_of_the_highest_filled_state_percent": {"C 2p": 73, "O 2p": 22, "H 1s": 2, "N 2p": 2, "the rest": 1}, "shares_of_the_lowest_empty_state_percent": {"C 2p": 85, "N 2p": 6, "H 1s": 2, "the rest": 7}}, "ground_state": {"method": "r²SCAN+rVV10", "program": "our DFT code", "energy_above_hull_meV_per_atom": 167, "magnetic_order": "none"}, "notes_on_the_results": {"notes": ["The remaining notes are on the crystal's structure and ground state.", "Its volume ends 5% smaller than in the measured structure from which it began. The calculation leaves out thermal and zero-point expansion."]}, "run_times": {"this_property": ["Our DFT code, r²SCAN+rVV10 single point with density of states (70 atoms, 36 k-points, 336-point k-mesh for the density of states): 9.0 min on 16 vCPUs (Intel Xeon)."]}}